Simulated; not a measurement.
{"step": "Al(CH3)2Cl* + ScBr3* → Al(CH3)2BrCl* + ScBr2*", "face": "Al₃Sc(111)", "about": "Part of a network of reactions for the thermal atomic layer deposition of Al3Sc on itself. The slab was cut from the crystal at rev-vdW-DF2's lattice (a = 4.094 Å), and is 7.3 Å thick, with its lowest 50% of atoms held and Al and Sc outermost. In rev-vdW-DF2 it had the lowest surface energy of 9 endings of 5 low-index faces that aren't polar, each in its smallest cell, at chemical potentials midway between those of the film's equilibria with its two neighbouring solids. In rev-vdW-DF2's tests of this slab with Cl, CO and an adatom, a finer k-mesh than the energies' moved an energy of adsorption by up to 0.03 eV (2.3%), a wider cell (where the site was the same) by 0.04 eV (2.8%), and more held layers by 0.11 eV (7.6%), where the percentages are of those energies' mean size.", "method": "Plane-wave PAW DFT in our DFT code. rev-vdW-DF2 made the structures and vibrations, from starts that learned potentials proposed, and r²SCAN+rVV10, optB88-vdW and RPBE are single points on those structures. optB88-vdW is close kin to rev-vdW-DF2, so their agreement shows little, and RPBE has no dispersion, so it binds large fragments too weakly. A star marks what is adsorbed. Each fragment is alone in its cell on a clean face, where a film that grows is crowded and rough. Energies are electronic, with no zero-point energy unless they say so. The slab is Al84Sc28, with its lowest 56 atoms held, in a cell of 2.03 nm² by 27.5 Å, with a dipole correction. Its k-mesh is 2×2 shifted for structures and 2×2 shifted for energies, which are extrapolated from a Gaussian smearing of 0.2 eV. Each energy had a search for lower electronic states. rev-vdW-DF2's also tested for a magnet, and the other methods have spin only where it found one. Wavenumbers are with the slab held still, so by the reduced mass the stretch of a bond to one of its atoms is too low, by up to about half where that atom is much the lighter. Reactants and products are each at their lowest found, and apart, from runs that aren't among those timed here. For a metal complex that any cycle doses, a whole silane, H2, O2, O3 and N2O, that is only among the forms in which it lands from the gas. Atoms count as bonded within 1.22 times the sum of their covalent radii plus 0.1 Å, and hollows of different stacking aren't told apart.", "search": "The learned potential PET-MAD began 36 scans and 80 guesses with the bonds half made, and refined the lowest. Another learned potential climbed from 32 copies of the lowest tops. DFT tried 2 of the lowest paths, and a lower one may exist. Moves between sites and conformers are taken to be faster than the step. One calculator jumped between all these structures, which is the likely cause of any warning on its trajectory's energy.", "known_errors": ["Against 15 barriers of small molecules on Ru, Rh, Ir and NiAl, derived from measurements (three are those of functionals that match molecular beams, one of them RPBE), the mean absolute error was 0.41 eV (46% of the mean size) in rev-vdW-DF2, 0.50 (55%) in r²SCAN+rVV10, 0.35 (39%) in optB88-vdW and 0.16 (18%) in RPBE. On average rev-vdW-DF2 put the 7 from the gas 0.56 eV (77%) too low, the 5 splittings on the surface 0.29 eV (31%) too low and the 3 recombinations 0.28 eV (22%) too high. In rev-vdW-DF2, 29 differences between them of over 0.2 eV (0.87 on average) were 58% off, and 86% had the right sign. So rev-vdW-DF2 missed our pass mark (0.2 eV and 25%, with differences under 50% off and 85% right in sign). RPBE met it. Trends between faces are barely tested. No measured case had a halogen, a precursor or a large ligand, or was on Mo or a silicide.", "In all 26 whole reactions that were checked against tabulated enthalpies (of metal halides, carbonyls and RuO₄), all four methods put the way from the gaseous precursor to the film too far uphill, by a mean 1.6 to 1.9 eV a molecule (47% to 57% of the mean size). Their spread doesn't show this error, and how it's shared among the steps is unknown.", "A random 162 steps were searched again on PET-MAD alone, about three times as hard and from another seed. In rev-vdW-DF2 its top was over 0.1 eV lower (about 14% of a typical barrier) in 24, and that much higher in 11. Only 10 of the lower ones were converged saddles that lead to the products, and those were at most 0.5 eV lower.", "As a test of the program alone, VASP made r²SCAN+rVV10 single points on the same structures for 1099 steps of smaller fragments without spin. Its barriers differed from our DFT code's by a mean 0.004 eV (0.6% of their mean size), and by at most 0.03."], "outcome": "On the lowest proposed path DFT couldn't converge this step's saddle, so the barrier is only an estimate, which may be too high or too low. The top is no stationary point: DFT relaxed it with its reacting coordinates held where PET-MAD's path was highest, and with springs on any other bond within the adsorbate that was about to part. Its distances from the slab were held too, as a first relaxation slid away from that point or was otherwise unsound. ", "reaction_energy_eV": {"rev-vdW-DF2": 1.08, "r²SCAN+rVV10": 1.14, "optB88-vdW": 1.06, "RPBE": 0.96, "range": "0.18 eV, 17% of their mean size (0.08 eV without RPBE)", "signs": "agree"}, "in_rev-vdW-DF2": {"apart": {"Al(CH3)2Cl*": "Al to 2 Al and 1 Sc; Cl to 1 Sc", "ScBr3*": "Sc to 3 Al; Br to 1 Sc (×3)", "Al(CH3)2BrCl*": "Br to 1 Sc; Cl to 1 Sc", "ScBr2*": "Sc to 3 Al and 2 Sc; Br to 1 Sc (×2)"}, "at_the_top": {"bonds_to_the_slab_Å": {"Cl10–Sc(s)": [2.68], "Sc11–Al(s)": [2.88, 3.05, 3.12], "Br12–Sc(s)": [2.68], "Br14–Sc(s)": [2.71]}, "own_bonds_Å": {"Al1–C2": 1.94, "Al1–C6": 1.95, "Al1–Cl10": 2.2, "Sc11–Br12": 2.66, "Sc11–Br13": 2.49, "Sc11–Br14": 2.66}, "bader_charge_e": -0.46, "bader_charges_e": {"Al1": 2.24, "C2": -0.75, "C6": -0.78, "Cl10": -0.85, "Sc11": 1.57, "Br12": -0.67, "Br13": -0.64, "Br14": -0.68}, "work_function_eV": {"clean": 4.43, "with_it": 4.52}, "d_band_centre_of_the_bonded_atoms_when_clean_eV": 1.96, "largest_move_of_a_slab_atom_Å": 0.32, "wavenumbers_cm-1": "40i 25i 22 27 29 33 35 38 64 65 72 83 98 106 116 116 128 149 165 183 187 218 301 373 573 585 614 681 717 722 1175 1193 1381 1387 1398 1402 2914 2942 2984 3004 3006 3035"}}, "notes": ["Al(CH3)2Cl* is taken as it lands from the gas, with no full bond from its Al to the slab. A form with one may be much lower, and may be the one in which it lands on another face.", "Whatever has over nine atoms other than H, or touched its own image, is in a wider cell than the rest. Each energy is taken against its own cell's clean slab."], "run_times": ["a search for a fragment's poses with the learned potential PET-MAD (122 atoms): 1,122 s on 16 vCPUs (AMD EPYC).", "a search for a step's saddles with the learned potential PET-MAD (126 atoms): 7,839 s on 16 vCPUs (Intel Xeon).", "rev-vdW-DF2 search for a saddle and its ends in our DFT code, with the learned potential PET-MAD choosing the steps (126 atoms): 1,505 s on 16 vCPUs (AMD EPYC).", "rev-vdW-DF2 relaxation of a slab in our DFT code (112 atoms): 53 s on 16 vCPUs (AMD EPYC).", "rev-vdW-DF2 single point on a slab in our DFT code, with a search for lower electronic states, 3 runs (112 to 126 atoms): 47 to 405 s each on 16 vCPUs (AMD EPYC).", "r²SCAN+rVV10 single point on a slab in our DFT code, with a search for lower electronic states, 2 runs (112 to 126 atoms): 153 to 201 s each on 16 vCPUs (AMD EPYC, Intel Xeon).", "optB88-vdW single point on a slab in our DFT code, with a search for lower electronic states, 2 runs (112 to 126 atoms): 37 to 76 s each on 16 vCPUs (AMD EPYC, Intel Xeon).", "RPBE single point on a slab in our DFT code, with a search for lower electronic states, 2 runs (112 to 126 atoms): 37 s each on 16 vCPUs (AMD EPYC).", "searches for saddles and their ends with a learned potential, and not DFT (126 atoms): 50 s on one shared H100.", "rev-vdW-DF2 relaxation of a held top in our DFT code, with the learned potential PET-MAD choosing the steps (126 atoms): 99 s on 16 vCPUs (AMD EPYC).", "rev-vdW-DF2 force constants of an adsorbate by finite differences in our DFT code, 3 runs (126 atoms): 735 to 1,951 s each on 16 vCPUs (AMD EPYC, Intel Xeon)."]}